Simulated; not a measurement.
{"formula": "Mg2FeSbO6", "space_group": "R3", "property": "spontaneous polarisation and its reversal", "method": {"name": "r²SCAN+U (U = 2.5 eV on Fe), by the Berry phase along a path from a relaxed non-polar structure, at 0 K", "program": "The DFT code, with our own scripts for that structure, the path, the branch and the barrier", "known_error": "In our tests on 22 ferroelectric phases, the polarisation at 0 K was typically 28% from the one measured at finite temperature and usually too high, by half or more in all five with barriers under 5 meV per atom. At worst it was 6.6 times the measured one in SrBi₂Ta₂O₉ and 3.5 times in Sn₂P₂S₆, or 1.9 and 2.3 times other published values, which we took up only after seeing those misses. No measurement tests the barrier or the field."}, "notes": ["The polarisation is the change from the reference, a non-polar structure halfway to the reversed crystal, on the one branch that the Berry phase follows over 10 points of a path from there to the crystal, which are interpolated and not relaxed. It is the charge that this route carries, and one that moves other atoms, or turns whole molecules, can give another size or the opposite sign.", "The reference was relaxed with its symmetry held, and is given with its own axes, origin and order of sites.", "The shifts of the crystal's sites run from the reference to the crystal, and are measured from the mean of the O atoms.", "The ideal field comes from the path's steepest slope of the energy against the polarisation, with the whole crystal turning over at once. Real crystals switch at far lower fields, by moving the walls between domains, if they don't break down first.", "Of four far references that were found, DFT was given only the two that a learned potential, PET-OMat, chose after relaxing each itself. No value here is the potential's.", "References were sought only in the cell of the crystal's magnetic order. An antipolar order that needs a larger cell wasn't tried, and could lie far lower, even below the crystal.", "The values leave out spin–orbit coupling.", "The remaining notes are on the crystal's structure and ground state.", "In our tests on oxides, the gap in r²SCAN with a U missed measured ones by 0.5 eV on average, and was about as often too wide as too narrow.", "r²SCAN+U can choose the wrong magnetic order, or give one to a crystal that really has none."], "caution": "Some of these results are doubtful; see the notes after them.", "structure": {"cell": {"a": 5.149, "c": 13.811}, "sites": [["Mg", "3a", 0, 0, 0], ["Mg", "3a", 0, 0, 0.4955], ["Fe", "3a", 0, 0, 0.2104], ["Sb", "3a", 0, 0, 0.7038], ["O", "9b", 0.0385, 0.3514, 0.7719], ["O", "9b", 0.042, 0.6813, 0.2741]], "relaxed_in": "r²SCAN+U (U = 2.5 eV on Fe)", "starting_structure": "a calculated one from the Alexandria database"}, "values": {"spontaneous_polarisation_μC_per_cm2": 76.4, "switching_barrier_upper_bound_meV_per_atom": 93.2, "polar_well_depth_upper_bound_meV_per_atom": 47.4, "ideal_switching_field_upper_bound_MV_per_cm": 60.1, "its_components_along_the_axes_μC_per_cm2": {"c": 76.4}, "quanta_between_branches_μC_per_cm2": {"c": 209}, "shifts_along_the_polarisation_Å": {"Mg1": 1.43, "Mg2": 0.17, "Fe": 0.29, "Sb": 0.19, "O1": -0.09, "O2": 0.09}, "reference_band_gap_eV": 2.68, "reference_energy_above_the_crystal_meV_per_atom": 47.4, "reference_structure": {"space_group": "R-3", "cell": {"a": 5.182, "c": 13.928}, "sites": [["Mg", "6c", 0, 0, 0.2935], ["Fe", "3a", 0, 0, 0], ["Sb", "3b", 0, 0, 0.5], ["O", "18f", 0.0205, 0.3813, 0.2557]]}}, "ground_state": {"method": "r²SCAN+U", "program": "dft", "energy_above_hull_meV_per_atom": 16, "magnetic_order": "antiferromagnetic"}, "notes_on_the_results": {"notes": ["The path has a hump, 48% of the way from the crystal to the reference. It may be far smaller or absent on a better path, and another route could be easier. Without the hump, the barrier would be the reference's own height.", "The path has a gap at every point that was calculated.", "The search went on to far references, which take a large shear, or a shift of over 1.2 Å for some atom or 0.56 Å as a root mean square. Their paths' values are printed only for comparison, since a real crystal may well not switch by so long a route.", "A far one, in space group C2/m, lies 379 meV per atom above the crystal. Its unrelaxed path's barrier is 939 meV per atom, and it carries 6.6 μC/cm²."]}, "run_times": {"this_property": ["r²SCAN+U relaxation, 5 runs (20 atoms, spin-polarised): from 8 s (48 k-points, 2 steps) to 66 s (54 k-points, 19 steps) on 16 vCPUs (AMD EPYC), summing to 2.4 min.", "r²SCAN+U single point, 3 runs (20 atoms, spin-polarised): from 16 s (160 k-points) to 24 s (168 k-points) on 16 vCPUs (AMD EPYC), summing to 57 s.", "r²SCAN+U single point with band energies, 4 runs (20 atoms, spin-polarised): from 15 s (160 k-points, bands at 27 k-points) to 37 s (192 k-points, bands at 134 k-points) on 16 vCPUs (AMD EPYC), summing to 92 s.", "r²SCAN+U single point with Berry-phase polarisation, 23 runs (20 atoms, spin-polarised): from 12 s to 26 s (both of those: 120 k-points) on 16 vCPUs (AMD EPYC), summing to 7.8 min.", "The learned potential PET-OMat, screening of polarisation-switching paths (20 atoms, 4 paths): 36 s on 4 vCPUs (AMD EPYC).", "Together these used 3.4 vCPU-hours."]}}